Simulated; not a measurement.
{"formula": "Hf3Mn2Cu", "space_group": "P4/mmm", "property": "optical response and colour of a metal", "method": {"name": "r²SCAN", "program": "dft", "known_error": "In our tests on 21 metals, its reflectance near 633 nm missed the measured one by 4 percentage points in the median, but by 19 to 28 in copper, TiN and AuAl₂, and in an earlier test by 38 in VN."}, "notes": ["The spectrum is that of independent particles, without local fields or spin–orbit coupling. The free electrons' damping isn't calculated, but taken as 0.1 eV. The transitions between bands are smeared by 0.1 eV, and their lifetimes, which would smooth peaks and dips, are left out.", "A reflectance is a flat surface's at normal incidence, and the colour is that of its mirror reflection in daylight. They and ε are means over polarisations. The film is free-standing and has that mean ε, and the sunlight is AM1.5G. The sphere is far smaller than the wavelength, and a value for a range is a mean over photon energy.", "These are the figures of the magnetic order that is given, and can change much with that order. The plasma energy and colour can be far off if the moments are false.", "The lowest plasmon is taken as the first energy at which ε₁ rises through zero with an ε₂ under 2, or under 5 if that zero is sharp. The strongest peak of energy loss can lie far higher. Over 8 eV ε₁ often grazes zero, so the plasmon can be many eV wide, and another zero could have counted. Its energy hasn't been tested against measurement.", "The remaining notes are on the crystal's structure and ground state.", "r²SCAN can give a metal moments that are too large, or that the real one lacks, and can choose the wrong order.", "r²SCAN's large moments on Mn made several metals' volumes over 5% too large in our tests."], "structure": {"cell": {"a": 3.193, "c": 10.336}, "sites": [["Hf", "1a", 0, 0, 0], ["Hf", "2g", 0, 0, 0.3395], ["Mn", "2h", 0.5, 0.5, 0.1729], ["Cu", "1d", 0.5, 0.5, 0.5]], "relaxed_in": "r²SCAN", "starting_structure": "a calculated one from the Alexandria database"}, "values": {"unscreened_plasma_energy_of_free_electrons_eV": 4.79, "least_unscreened_plasma_energy_over_polarisations_eV": 4.01, "polarisation_of_plasmon_and_onset": "across c", "lowest_plasmon_eV": 16.6, "interband_onset_eV": null, "reflectance_percent": {"450 nm": 40, "550 nm": 44, "633 nm": 45, "650 nm": 47}, "permittivity_at_633_nm": {"ε1": -0.48, "ε2": 11}, "interband_ε2": {"0.5 eV": 70, "0.75 eV": 42, "1 eV": 26, "1.25 eV": 17, "1.5 eV": 14, "2 eV": 11, "3 eV": 11, "5 eV": 11}, "plasmonic_quality_−ε1/ε2_at_633_nm": 0.04, "colour_CIELAB": {"L*": 72, "a*": 0, "b*": 3, "C*": 3}, "sunlight_absorbed_by_an_opaque_piece_percent": 43, "daylight_through_a_10_nm_film_percent": 36, "width_of_hyperbolic_range_eV": 0.0, "absorption_of_a_small_sphere_in_water_um2_per_um3": {"400 to 700 nm": 19, "700 to 1350 nm": 7.6}, "mean_interband_ε2_from_800_to_2500_nm": 31}, "ground_state": {"method": "r²SCAN", "program": "dft", "energy_above_hull_meV_per_atom": 111, "magnetic_order": "ferromagnetic"}, "notes_on_the_results": {"notes": ["The free electrons' plasma energy is 4.79 eV (5.1 across c and 4.0 along c). The plasmon is given for light polarised across c, where the crystal conducts best. That polarisation's ε₁ first rises through zero at 2.01 eV, but with an ε₂ of 11 that is too damped to count as a plasmon. The lowest zero that is sharp, or has little loss, is the plasmon at 16.60 eV.", "For light polarised across c, the ε₂ of the transitions between bands is already over 1 at 0.3 eV, the lowest energy that is looked at, so no onset is given. A clear window, in which it stays under 1 just above the plasmon, is looked for only where the plasmon lies under 5 eV.", "The absorption of a small sphere of it in water has no strong, clear peak between 0.5 and 5 eV, but rises to 47 μm² per μm³ by 5 eV. The sphere's plasmon needs ε₁ near −3.5 and a small ε₂.", "From 3.85 eV to 4.04 eV, ε₁ is negative for one polarisation and positive for another. But to count as hyperbolic it has to be larger in size than ε₂ in both, and no such range is 0.05 eV wide. Within that stretch it comes nearest at 3.96 eV, where ε is 2.3 + 11i across c and −0.26 + 11i along c."]}, "run_times": {"this_property": ["r²SCAN single point with independent-particle optics (6 atoms, 864 k-points, 432-point k-mesh for the optics, 125 bands, k·p interpolation between the k-points, spin-polarised): 2.2 min on 4 vCPUs (AMD EPYC)."]}}